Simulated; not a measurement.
{"material": "monolayer MoSe₂ on Y(10-10)", "family": "contacts to monolayer semiconductors", "design": {"channel": "MoSe2", "contact": "Y", "face": "(10-10)"}, "system": "monolayer MoSe₂ on Y(10-10)", "channel": "MoSe₂", "contact": "Y", "contact_structure": "hcp", "contact_face": "(10-10)", "method": "One unstrained sheet on a slab of the contact, relaxed in r²SCAN+rVV10 by our DFT code, with 0.1 eV of Gaussian smearing, from a structure that the learned potential PET-MAD had chosen and relaxed. The free sheet's HSE06 band edges, with spin–orbit shifts from r²SCAN in VASP, are placed by the electrostatic potential at the sheet's innermost atoms. The values are the cells' weighted mean.", "check_against_measurements": {"summary": "Against published spectra of 18 monolayers on clean conductors (such as those of Bruix et al.), hole barriers were 0.20 eV off (root mean square, and 0.64 at worst), and the change from one channel to another 0.13 eV off, while three monolayer transistors' electron barriers (Xing et al. and Liu et al.) were 0.16 to 0.63 eV under the calculated ones. The change from one contact to another is much less sure: in those spectra it was 0.23 eV off, no better than predicting no change (0.20), and in devices, mostly of thicker flakes that were calculated as one sheet, it was 0.34 eV off against 0.42, a gain that rests on one laboratory's series, with only 5 of 14 large calculated changes measured at half their size or more. One more measured contact gave no result, as its relaxation didn't settle. A later comparison, with one spectrum each of MoSSe, WSSe, PtTe₂, phosphorene, arsenene and PbI₂ (such as that of Sakano et al.), was worse: their hole barriers were 0.38 eV off (0.73 for phosphorene), and a change of channel 0.41 eV, against 0.73 for predicting none. Beyond those, only the dichalcogenides of Mo and W, PtSe₂, InSe and GaSe were compared. The other properties, the metallic compounds and most of the other contacts weren't.", "properties": {"electron barrier": {"bar": "missed, with an error of 0.23 eV in a change of contact in spectra, against 0.20 for predicting no change, though it met the bar in devices and, over all the spectra, for a change of channel", "least_change_taken_as_resolved": "0.45 eV"}, "hole barrier": {"bar": "missed, with an error of 0.23 eV in a change of contact in spectra, against 0.20 for predicting no change, though it met the bar in devices and, over all the spectra, for a change of channel", "least_change_taken_as_resolved": "0.45 eV"}}, "failed": {"a barrier's change between two contacts, against spectra": "an error in a change of 0.23 eV, against a bar of 0.40 and 0.20 for predicting no change, though it beat that against devices"}}, "limits": "This is an ideal, clean and static contact to an undoped sheet, unlike a metal that is evaporated straight onto one. The free sheet's edges are moved rigidly, which leaves out the contact's screening of the gap and the mixing of their states. Barriers read from transistors can be far lower. Only pure Fe, Co and Ni have spin, and no charge density wave is looked for, though a contact's free top layer can relax into one. The sheet can shift one thin slab's work function by up to about 0.3 eV.", "caution": "Some of these results are doubtful; see the notes after them.", "definitions": "The electron barrier is the sheet's conduction edge less the Fermi level, and the hole barrier the Fermi level less its valence edge. The spacing is between the two facing planes of atoms. The work of separation parts the two without letting either relax.", "free_sheet": {"structure": "2H", "lattice_A": [3.304, 3.304], "ionisation_energy_eV": 5.622, "electron_affinity_eV": 3.817}, "values": {"electron_barrier_eV": 0.818, "hole_barrier_eV": 0.987, "work_function_of_slab_underside_eV": 3.492, "vacuum_level_change_on_adding_sheet_eV": 1.172, "rigid_work_of_separation_J_per_m2": 2.187, "spacing_between_outer_planes_A": 2.055}, "cells": [{"contact_thickness": "6 planes", "contact_strains": [0.0131, 0.0094], "area_A2": 170.14, "weight": 0.5, "values": {"electron_barrier_eV": 0.823, "hole_barrier_eV": 0.982, "work_function_of_slab_underside_eV": 3.509, "vacuum_level_change_on_adding_sheet_eV": 1.16, "rigid_work_of_separation_J_per_m2": 2.18, "spacing_between_outer_planes_A": 2.054}, "largest_force_eV_per_A": 0.034, "structure_from_learned_potential": {"cell_A": [[0.0, 5.722, 0.0], [-29.733, 0.0, 0.0], [0.0, 0.0, 26.819]], "symbols": ["Mo", "Se", "Se", "Mo", "Se", "Se", "Mo", "Se", "Se", "Mo", "Se", "Se", "Mo", "Se", "Se", "Mo", "Se", "Se", "Mo", "Se", "Se", "Mo", "Se", "Se", "Mo", "Se", "Se", "Mo", "Se", "Se", "Mo", "Se", "Se", "Mo", "Se", "Se", "Mo", "Se", "Se", "Mo", "Se", "Se", "Mo", "Se", "Se", "Mo", "Se", "Se", "Mo", "Se", "Se", "Mo", "Se", "Se", "Y", "Y", "Y", "Y", "Y", "Y", "Y", "Y", "Y", "Y", "Y", "Y", "Y", "Y", "Y", "Y", "Y", "Y", "Y", "Y", "Y", "Y", "Y", "Y", "Y", "Y", "Y", "Y", "Y", "Y", "Y", "Y", "Y", "Y", "Y", "Y", "Y", "Y", "Y", "Y", "Y", "Y", "Y", "Y", "Y", "Y", "Y", "Y"], "positions_A": [[-45.927, 2.719, 17.428], [-45.832, 4.762, 18.985], [-46.067, 4.726, 15.806], [-47.575, 5.903, 17.5], [-47.428, 7.639, 19.286], [-47.735, 7.721, 15.673], [-42.531, 2.685, 17.305], [-42.515, 4.798, 18.813], [-42.588, 4.77, 15.771], [-44.313, 5.919, 17.316], [-44.166, 7.672, 19.079], [-44.334, 7.751, 15.481], [-39.178, 2.725, 17.298], [-39.173, 4.768, 18.863], [-39.12, 4.731, 15.685], [-40.78, 5.925, 17.259], [-40.842, 7.678, 19.033], [-40.855, 7.745, 15.415], [-35.764, 2.684, 17.385], [-35.858, 4.785, 18.894], [-35.661, 4.756, 15.83], [-37.518, 5.92, 17.29], [-37.528, 7.68, 19.05], [-37.394, 7.748, 15.459], [-32.491, 2.722, 17.617], [-32.598, 4.751, 19.187], [-32.24, 4.704, 15.976], [-34.038, 5.901, 17.449], [-34.246, 7.632, 19.233], [-33.952, 7.727, 15.608], [-29.198, 2.69, 17.927], [-29.329, 4.755, 19.495], [-29.029, 4.688, 16.396], [-30.836, 5.871, 17.743], [-30.996, 7.634, 19.51], [-30.676, 7.686, 15.963], [-25.974, 2.699, 18.084], [-25.982, 4.75, 19.69], [-25.951, 4.676, 16.541], [-27.566, 5.873, 18.04], [-27.663, 7.642, 19.798], [-27.5, 7.599, 16.168], [-22.735, 2.694, 17.974], [-22.633, 4.752, 19.558], [-22.894, 4.677, 16.44], [-24.366, 5.873, 18.067], [-24.302, 7.647, 19.819], [-24.416, 7.589, 16.187], [-19.47, 2.704, 17.68], [-19.345, 4.764, 19.224], [-19.688, 4.717, 16.084], [-21.14, 5.878, 17.809], [-20.961, 7.632, 19.582], [-21.257, 7.679, 16.014], [-0.246, -0.007, 14.026], [-3.942, -0.091, 13.826], [-7.538, -0.106, 13.724], [-11.149, -0.113, 13.693], [-14.723, -0.104, 13.746], [-18.357, -0.079, 13.864], [-22.053, 0.02, 14.048], [-26.041, 0.148, 14.018], [-27.96, 2.892, 13.191], [-2.023, 2.805, 13.223], [-5.712, 2.775, 13.173], [-9.333, 2.777, 13.135], [-12.941, 2.776, 13.148], [-16.569, 2.779, 13.182], [-20.279, 2.818, 13.21], [-24.087, 2.895, 13.195], [-27.875, 0.0, 10.934], [-1.858, 0.0, 10.934], [-5.575, 0.0, 10.934], [-9.292, 0.0, 10.934], [-13.008, 0.0, 10.934], [-16.725, 0.0, 10.934], [-20.441, 0.0, 10.934], [-24.158, 0.0, 10.934], [-26.016, 2.861, 10.032], [0.0, 2.861, 10.032], [-3.717, 2.861, 10.032], [-7.433, 2.861, 10.032], [-11.15, 2.861, 10.032], [-14.866, 2.861, 10.032], [-18.583, 2.861, 10.032], [-22.3, 2.861, 10.032], [-26.016, 0.0, 7.953], [0.0, 0.0, 7.953], [-3.717, 0.0, 7.953], [-7.433, 0.0, 7.953], [-11.15, 0.0, 7.953], [-14.866, 0.0, 7.953], [-18.583, 0.0, 7.953], [-22.3, 0.0, 7.953], [-24.158, 2.861, 7.0], [-27.875, 2.861, 7.0], [-1.858, 2.861, 7.0], [-5.575, 2.861, 7.0], [-9.292, 2.861, 7.0], [-13.008, 2.861, 7.0], [-16.725, 2.861, 7.0], [-20.441, 2.861, 7.0]]}, "structure_after_dft": {"cell_A": [[0.0, 5.722, 0.0], [-29.733, 0.0, 0.0], [0.0, 0.0, 26.819]], "symbols": ["Mo", "Se", "Se", "Mo", "Se", "Se", "Mo", "Se", "Se", "Mo", "Se", "Se", "Mo", "Se", "Se", "Mo", "Se", "Se", "Mo", "Se", "Se", "Mo", "Se", "Se", "Mo", "Se", "Se", "Mo", "Se", "Se", "Mo", "Se", "Se", "Mo", "Se", "Se", "Mo", "Se", "Se", "Mo", "Se", "Se", "Mo", "Se", "Se", "Mo", "Se", "Se", "Mo", "Se", "Se", "Mo", "Se", "Se", "Y", "Y", "Y", "Y", "Y", "Y", "Y", "Y", "Y", "Y", "Y", "Y", "Y", "Y", "Y", "Y", "Y", "Y", "Y", "Y", "Y", "Y", "Y", "Y", "Y", "Y", "Y", "Y", "Y", "Y", "Y", "Y", "Y", "Y", "Y", "Y", "Y", "Y", "Y", "Y", "Y", "Y", "Y", "Y", "Y", "Y", "Y", "Y"], "positions_A": [[-46.028, 2.692, 17.438], [-45.828, 4.738, 18.991], [-46.07, 4.71, 15.801], [-47.6, 5.852, 17.533], [-47.442, 7.585, 19.321], [-47.757, 7.701, 15.623], [-42.406, 2.659, 17.337], [-42.526, 4.746, 18.878], [-42.586, 4.709, 15.724], [-44.257, 5.854, 17.339], [-44.175, 7.679, 19.019], [-44.32, 7.748, 15.551], [-39.3, 2.659, 17.329], [-39.174, 4.747, 18.868], [-39.137, 4.71, 15.722], [-40.856, 5.908, 17.321], [-40.849, 7.619, 19.129], [-40.861, 7.706, 15.383], [-35.671, 2.684, 17.412], [-35.866, 4.736, 18.963], [-35.646, 4.708, 15.779], [-37.45, 5.857, 17.324], [-37.52, 7.683, 19.003], [-37.398, 7.749, 15.536], [-32.58, 2.692, 17.63], [-32.604, 4.72, 19.207], [-32.268, 4.689, 15.964], [-34.1, 5.86, 17.498], [-34.248, 7.586, 19.288], [-33.944, 7.702, 15.582], [-29.166, 2.708, 17.914], [-29.314, 4.699, 19.529], [-29.033, 4.64, 16.306], [-30.808, 5.76, 17.756], [-30.983, 7.602, 19.444], [-30.701, 7.66, 15.992], [-25.954, 2.63, 18.054], [-25.975, 4.69, 19.654], [-25.952, 4.627, 16.503], [-27.606, 5.791, 18.022], [-27.65, 7.593, 19.752], [-27.518, 7.555, 16.129], [-22.818, 2.674, 17.951], [-22.653, 4.693, 19.555], [-22.898, 4.629, 16.366], [-24.344, 5.824, 18.043], [-24.316, 7.59, 19.806], [-24.414, 7.535, 16.09], [-19.375, 2.702, 17.669], [-19.354, 4.721, 19.257], [-19.696, 4.69, 16.012], [-21.135, 5.769, 17.803], [-20.981, 7.613, 19.487], [-21.246, 7.655, 16.036], [-0.27, 0.004, 13.987], [-3.94, -0.121, 13.777], [-7.558, -0.092, 13.74], [-11.137, -0.17, 13.656], [-14.718, -0.087, 13.75], [-18.342, -0.11, 13.803], [-22.05, 0.032, 14.014], [-26.044, 0.134, 13.996], [-27.999, 2.901, 13.24], [-2.051, 2.83, 13.307], [-5.738, 2.81, 13.235], [-9.327, 2.792, 13.206], [-12.952, 2.795, 13.211], [-16.548, 2.816, 13.238], [-20.241, 2.838, 13.314], [-24.061, 2.905, 13.223], [-27.875, 0.0, 10.94], [-1.858, 0.0, 10.94], [-5.575, 0.0, 10.94], [-9.292, 0.0, 10.94], [-13.008, 0.0, 10.94], [-16.725, 0.0, 10.94], [-20.441, 0.0, 10.94], [-24.158, 0.0, 10.94], [-26.016, 2.861, 10.024], [0.0, 2.861, 10.024], [-3.717, 2.861, 10.024], [-7.433, 2.861, 10.024], [-11.15, 2.861, 10.024], [-14.866, 2.861, 10.024], [-18.583, 2.861, 10.024], [-22.3, 2.861, 10.024], [-26.016, 0.0, 7.986], [0.0, 0.0, 7.986], [-3.717, 0.0, 7.986], [-7.433, 0.0, 7.986], [-11.15, 0.0, 7.986], [-14.866, 0.0, 7.986], [-18.583, 0.0, 7.986], [-22.3, 0.0, 7.986], [-24.158, 2.861, 6.981], [-27.875, 2.861, 6.981], [-1.858, 2.861, 6.981], [-5.575, 2.861, 6.981], [-9.292, 2.861, 6.981], [-13.008, 2.861, 6.981], [-16.725, 2.861, 6.981], [-20.441, 2.861, 6.981]]}}, {"contact_thickness": "8 planes", "contact_strains": [0.0131, 0.0094], "area_A2": 170.14, "weight": 0.5, "values": {"electron_barrier_eV": 0.813, "hole_barrier_eV": 0.993, "work_function_of_slab_underside_eV": 3.476, "vacuum_level_change_on_adding_sheet_eV": 1.184, "rigid_work_of_separation_J_per_m2": 2.194, "spacing_between_outer_planes_A": 2.055}, "largest_force_eV_per_A": 0.032, "structure_from_learned_potential": {"cell_A": [[0.0, 5.722, 0.0], [-29.733, 0.0, 0.0], [0.0, 0.0, 30.021]], "symbols": ["Mo", "Se", "Se", "Mo", "Se", "Se", "Mo", "Se", "Se", "Mo", "Se", "Se", "Mo", "Se", "Se", "Mo", "Se", "Se", "Mo", "Se", "Se", "Mo", "Se", "Se", "Mo", "Se", "Se", "Mo", "Se", "Se", "Mo", "Se", "Se", "Mo", "Se", "Se", "Mo", "Se", "Se", "Mo", "Se", "Se", "Mo", "Se", "Se", "Mo", "Se", "Se", "Mo", "Se", "Se", "Mo", "Se", "Se", "Y", "Y", "Y", "Y", "Y", "Y", "Y", "Y", "Y", "Y", "Y", "Y", "Y", "Y", "Y", "Y", "Y", "Y", "Y", "Y", "Y", "Y", "Y", "Y", "Y", "Y", "Y", "Y", "Y", "Y", "Y", "Y", "Y", "Y", "Y", "Y", "Y", "Y", "Y", "Y", "Y", "Y", "Y", "Y", "Y", "Y", "Y", "Y", "Y", "Y", "Y", "Y", "Y", "Y", "Y", "Y", "Y", "Y", "Y", "Y", "Y", "Y", "Y", "Y"], "positions_A": [[-30.085, 0.224, 20.504], [-30.112, 1.981, 22.267], [-29.971, 2.052, 18.668], [-31.756, 2.744, 20.509], [-31.756, 4.795, 22.067], [-31.695, 4.757, 18.91], [-26.636, 0.207, 20.67], [-26.834, 1.939, 22.454], [-26.54, 2.032, 18.829], [-28.35, 2.714, 20.603], [-28.445, 4.808, 22.119], [-28.239, 4.777, 19.045], [-23.419, 0.181, 20.97], [-23.582, 1.942, 22.736], [-23.267, 1.991, 19.183], [-25.076, 2.747, 20.839], [-25.187, 4.78, 22.407], [-24.829, 4.736, 19.214], [-20.157, 0.182, 21.258], [-20.246, 1.954, 23.012], [-20.094, 1.904, 19.383], [-21.789, 2.722, 21.146], [-21.914, 4.785, 22.721], [-21.622, 4.719, 19.621], [-16.956, 0.182, 21.27], [-16.884, 1.957, 23.021], [-17.01, 1.9, 19.392], [-18.56, 2.731, 21.292], [-18.564, 4.781, 22.9], [-18.549, 4.708, 19.752], [-13.723, 0.187, 21.004], [-13.546, 1.942, 22.775], [-13.846, 1.988, 19.206], [-15.322, 2.725, 21.169], [-15.216, 4.783, 22.753], [-15.485, 4.713, 19.64], [-10.434, 0.21, 20.696], [-10.282, 1.945, 22.481], [-10.583, 2.029, 18.863], [-12.054, 2.734, 20.872], [-11.931, 4.791, 22.42], [-12.275, 4.746, 19.279], [-7.146, 0.224, 20.518], [-7.017, 1.977, 22.28], [-7.175, 2.056, 18.678], [-8.776, 2.741, 20.625], [-8.684, 4.791, 22.176], [-8.909, 4.756, 19.019], [-3.643, 0.228, 20.467], [-3.693, 1.979, 22.24], [-3.698, 2.048, 18.619], [-5.378, 2.714, 20.51], [-5.366, 4.82, 22.025], [-5.433, 4.789, 18.972], [-0.109, -0.089, 16.939], [-3.717, -0.099, 16.905], [-7.298, -0.089, 16.952], [-10.929, -0.066, 17.065], [-14.622, 0.031, 17.247], [-18.592, 0.162, 17.223], [-22.541, 0.017, 17.238], [-26.238, -0.07, 17.044], [-28.002, 2.792, 16.349], [-1.9, 2.788, 16.314], [-5.515, 2.786, 16.32], [-9.15, 2.793, 16.354], [-12.856, 2.826, 16.378], [-16.656, 2.902, 16.363], [-20.513, 2.902, 16.363], [-24.304, 2.823, 16.387], [-27.875, 0.0, 14.164], [-1.858, 0.0, 14.164], [-5.575, 0.0, 14.164], [-9.292, 0.0, 14.164], [-13.008, 0.0, 14.164], [-16.725, 0.0, 14.164], [-20.441, 0.0, 14.164], [-24.158, 0.0, 14.164], [-26.016, 2.861, 13.236], [0.0, 2.861, 13.236], [-3.717, 2.861, 13.236], [-7.433, 2.861, 13.236], [-11.15, 2.861, 13.236], [-14.866, 2.861, 13.236], [-18.583, 2.861, 13.236], [-22.3, 2.861, 13.236], [-26.016, 0.0, 11.014], [0.0, 0.0, 11.014], [-3.717, 0.0, 11.014], [-7.433, 0.0, 11.014], [-11.15, 0.0, 11.014], [-14.866, 0.0, 11.014], [-18.583, 0.0, 11.014], [-22.3, 0.0, 11.014], [-24.158, 2.861, 10.01], [-27.875, 2.861, 10.01], [-1.858, 2.861, 10.01], [-5.575, 2.861, 10.01], [-9.292, 2.861, 10.01], [-13.008, 2.861, 10.01], [-16.725, 2.861, 10.01], [-20.441, 2.861, 10.01], [-24.158, 0.0, 8.009], [-27.875, 0.0, 8.009], [-1.858, 0.0, 8.009], [-5.575, 0.0, 8.009], [-9.292, 0.0, 8.009], [-13.008, 0.0, 8.009], [-16.725, 0.0, 8.009], [-20.441, 0.0, 8.009], [-22.3, 2.861, 7.0], [-26.016, 2.861, 7.0], [0.0, 2.861, 7.0], [-3.717, 2.861, 7.0], [-7.433, 2.861, 7.0], [-11.15, 2.861, 7.0], [-14.866, 2.861, 7.0], [-18.583, 2.861, 7.0]]}, "structure_after_dft": {"cell_A": [[0.0, 5.722, 0.0], [-29.733, 0.0, 0.0], [0.0, 0.0, 30.021]], "symbols": ["Mo", "Se", "Se", "Mo", "Se", "Se", "Mo", "Se", "Se", "Mo", "Se", "Se", "Mo", "Se", "Se", "Mo", "Se", "Se", "Mo", "Se", "Se", "Mo", "Se", "Se", "Mo", "Se", "Se", "Mo", "Se", "Se", "Mo", "Se", "Se", "Mo", "Se", "Se", "Mo", "Se", "Se", "Mo", "Se", "Se", "Mo", "Se", "Se", "Mo", "Se", "Se", "Mo", "Se", "Se", "Mo", "Se", "Se", "Y", "Y", "Y", "Y", "Y", "Y", "Y", "Y", "Y", "Y", "Y", "Y", "Y", "Y", "Y", "Y", "Y", "Y", "Y", "Y", "Y", "Y", "Y", "Y", "Y", "Y", "Y", "Y", "Y", "Y", "Y", "Y", "Y", "Y", "Y", "Y", "Y", "Y", "Y", "Y", "Y", "Y", "Y", "Y", "Y", "Y", "Y", "Y", "Y", "Y", "Y", "Y", "Y", "Y", "Y", "Y", "Y", "Y", "Y", "Y", "Y", "Y", "Y", "Y"], "positions_A": [[-30.027, 0.114, 20.518], [-30.101, 1.94, 22.2], [-29.977, 2.013, 18.746], [-31.887, 2.637, 20.528], [-31.755, 4.728, 22.063], [-31.712, 4.688, 18.917], [-26.678, 0.11, 20.697], [-26.828, 1.838, 22.49], [-26.533, 1.958, 18.79], [-28.245, 2.669, 20.615], [-28.447, 4.718, 22.164], [-28.223, 4.685, 18.977], [-23.39, 0.003, 20.952], [-23.563, 1.852, 22.637], [-23.293, 1.909, 19.2], [-25.169, 2.673, 20.83], [-25.185, 4.696, 22.41], [-24.851, 4.66, 19.157], [-20.188, 0.036, 21.206], [-20.228, 1.84, 22.936], [-20.111, 1.804, 19.314], [-21.749, 2.686, 21.105], [-21.891, 4.672, 22.723], [-21.622, 4.61, 19.494], [-16.931, 0.071, 21.216], [-16.898, 1.837, 22.979], [-17.0, 1.789, 19.266], [-18.54, 2.602, 21.234], [-18.555, 4.659, 22.832], [-18.544, 4.594, 19.675], [-13.724, 0.017, 20.977], [-13.571, 1.862, 22.664], [-13.827, 1.91, 19.219], [-15.403, 2.65, 21.125], [-15.24, 4.666, 22.729], [-15.485, 4.601, 19.534], [-10.453, 0.106, 20.716], [-10.298, 1.841, 22.504], [-10.599, 1.96, 18.814], [-11.962, 2.682, 20.852], [-11.944, 4.699, 22.438], [-12.279, 4.663, 19.188], [-7.111, 0.112, 20.527], [-7.028, 1.938, 22.211], [-7.164, 2.012, 18.754], [-8.879, 2.677, 20.629], [-8.681, 4.721, 22.181], [-8.918, 4.687, 18.987], [-3.702, 0.171, 20.514], [-3.699, 1.875, 22.329], [-3.706, 1.971, 18.579], [-5.25, 2.636, 20.532], [-5.378, 4.729, 22.067], [-5.432, 4.688, 18.92], [-0.128, -0.097, 16.941], [-3.711, -0.18, 16.852], [-7.294, -0.093, 16.945], [-10.921, -0.117, 16.986], [-14.631, 0.02, 17.191], [-18.603, 0.132, 17.178], [-22.56, 0.001, 17.173], [-26.24, -0.125, 16.971], [-28.037, 2.798, 16.419], [-1.898, 2.777, 16.394], [-5.527, 2.78, 16.396], [-9.125, 2.802, 16.423], [-12.822, 2.83, 16.496], [-16.637, 2.904, 16.41], [-20.552, 2.903, 16.424], [-24.344, 2.824, 16.495], [-27.875, 0.0, 14.14], [-1.858, 0.0, 14.14], [-5.575, 0.0, 14.14], [-9.292, 0.0, 14.14], [-13.008, 0.0, 14.14], [-16.725, 0.0, 14.14], [-20.441, 0.0, 14.14], [-24.158, 0.0, 14.14], [-26.016, 2.861, 13.306], [0.0, 2.861, 13.306], [-3.717, 2.861, 13.306], [-7.433, 2.861, 13.306], [-11.15, 2.861, 13.306], [-14.866, 2.861, 13.306], [-18.583, 2.861, 13.306], [-22.3, 2.861, 13.306], [-26.016, 0.0, 11.062], [0.0, 0.0, 11.062], [-3.717, 0.0, 11.062], [-7.433, 0.0, 11.062], [-11.15, 0.0, 11.062], [-14.866, 0.0, 11.062], [-18.583, 0.0, 11.062], [-22.3, 0.0, 11.062], [-24.158, 2.861, 10.016], [-27.875, 2.861, 10.016], [-1.858, 2.861, 10.016], [-5.575, 2.861, 10.016], [-9.292, 2.861, 10.016], [-13.008, 2.861, 10.016], [-16.725, 2.861, 10.016], [-20.441, 2.861, 10.016], [-24.158, 0.0, 8.059], [-27.875, 0.0, 8.059], [-1.858, 0.0, 8.059], [-5.575, 0.0, 8.059], [-9.292, 0.0, 8.059], [-13.008, 0.0, 8.059], [-16.725, 0.0, 8.059], [-20.441, 0.0, 8.059], [-22.3, 2.861, 6.986], [-26.016, 2.861, 6.986], [0.0, 2.861, 6.986], [-3.717, 2.861, 6.986], [-7.433, 2.861, 6.986], [-11.15, 2.861, 6.986], [-14.866, 2.861, 6.986], [-18.583, 2.861, 6.986]]}}], "notes_on_the_results": {"notes": ["in the first cell, the atoms of the sheet's lowest plane lie from 1.54 to 2.66 Å over the contact's top plane, and the barriers are means over places that differ by up to 0.21 eV", "in the second cell, the atoms of the sheet's lowest plane lie from 1.55 to 2.65 Å over the contact's top plane, and the barriers are means over places that differ by up to 0.22 eV", "the sheet is bound by over 2 J/m², so mixed states probably fill its gap, and the barriers only say where the free sheet's edges would lie"]}, "run_times": ["starting structure from the learned potential PET-MAD, 2 runs (102 to 118 atoms): 72 to 73 s each on 16 vCPUs (Intel Xeon).", "r²SCAN+rVV10 relaxation in our DFT code, 2 runs (102 to 118 atoms): 2,074 to 4,158 s each on 60 vCPUs (Intel Xeon).", "r²SCAN+rVV10 single point in our DFT code, 2 runs (102 to 118 atoms): 235 to 408 s each on 60 vCPUs (Intel Xeon).", "r²SCAN+rVV10 single points on the whole and its two parts in our DFT code, 2 runs (102 to 118 atoms): 465 to 502 s each on 60 vCPUs (AMD EPYC)."]}